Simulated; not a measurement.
{"material": "amorphous Nb₆₄Ti₃₆ oxide", "family": "optical oxide films and glasses", "design": {"base": "Ti", "second": "Nb", "second_percent": 64, "third": null, "third_percent": 0, "fourth": null, "fourth_percent": 0}, "nominal_atomic_percent": {"Nb": 19.28, "O": 69.88, "Ti": 10.84}, "method": "The learned potential PET-MAD-S 1.6 cooled 6 melts of about 102 atoms (starting temperature 2900 to 3700 K) at 65 to 80 K/ps, with its pressure corrected to DFT's, to 45% of their starting temperature, and then to 300 K in a few ps. r²SCAN+rVV10 then relaxed each glass's atoms and volume at 0 K. Springs kept the hot anions from pairing. So fast a quench leaves more disorder than a real glass has, and the composition may really crystallise or unmix. VASP then calculated the cells in r²SCAN+rVV10 at one k-point, without spin. A cell counts as relaxed if no force is over 0.15 eV/Å. A learned potential proposes how the ions follow a strain or a field, and directions in which it slides are pinned. That can leave one cell's modulus a fifth too high. The moduli are Voigt's averages, an upper bound. Neighbours are counted within 1.32 times the cation's usual distance to its three nearest anions, and their means are over the cations. The mean bond length averages each kind of bond's median. The formation energy is from the elements' crystals and molecules, whose runs had their own cutoff and k-meshes, with no correction. The electrons' responses are plain r²SCAN's. The spectrum is of independent electrons on a finer mesh, with the empty bands raised by HSE06's shift. Tauc's line is fitted where α is 30,000 to 200,000 per cm, and no gap is given where it ends well below the cells' lowest transitions. The index is at 633 nm, from ε∞ in a finite field, with that spectrum's dispersion.", "check_against_measurements": {"summary": "Against measurements on dense films and bulk glasses of oxides and oxynitrides, this method's mean error, and its root-mean-square error in a change, were: density 1% low and 5% (45 cases); Young's modulus 18% low and 21% (29 cases); index 1% high and 3% (34 cases); dielectric constant κ 3% low and 37% (76 cases); Tauc gap 13% low and 23% (31 cases, and 1 with no value). Over amorphous materials of all sorts, they were 1% high and 2% for 50 bond lengths, and 1% high and 13% for 53 coordination numbers. No formation energy or thermal conductivity was compared.", "properties": {"density": {"bar": "met", "least_change_taken_as_resolved": "12%"}, "Young's modulus": {"bar": "missed, with an error in a change of 21% (23% among films), against a bar of 11% and 64% for predicting no change", "least_change_taken_as_resolved": "26%"}, "refractive index": {"bar": "missed, with an error in a change of 4.1% among films, against a bar of 3.5% and 19% for predicting no change", "least_change_taken_as_resolved": "7%"}, "dielectric constant κ": {"bar": "missed, with an error in a change of 37% (45% among films), against a bar of 15% and 90% for predicting no change", "least_change_taken_as_resolved": "57%"}, "Tauc gap": {"bar": "missed, with an error in a change of 23%, against a bar of 9% and 39% for predicting no change", "least_change_taken_as_resolved": "26%"}, "mean bond length": {"bar": "missed, with an error in a change of 2.7% among films, against a bar of 2% and 22% for predicting no change", "least_change_taken_as_resolved": "4%"}, "mean coordination number": {"bar": "missed, with an error in a change of 13% (15% among films), against a bar of 10% and 69% for predicting no change", "least_change_taken_as_resolved": "17%"}}}, "density_g_per_cm3": {"mean": 4.286, "standard_error": 0.078, "cells": 6}, "youngs_modulus_gpa": {"mean": 87.228, "standard_error": 4.818, "cells": 6}, "refractive_index": {"mean": 2.265, "standard_error": 0.039, "cells": 4}, "static_dielectric_constant": {"mean": 27.297, "standard_error": 2.923, "cells": 4}, "tauc_gap_ev": {"mean": 4.041, "standard_error": 0.065, "cells": 4}, "mean_coordination": {"mean": 5.663, "standard_error": 0.053, "cells": 6}, "mean_bond_length_angstrom": {"mean": 1.959, "standard_error": 0.003, "cells": 6}, "formation_energy_ev_per_atom": {"mean": -2.988, "standard_error": 0.004, "cells": 6}, "reuss_lower_bound_on_youngs_modulus_gpa": 67.34, "neighbours": {"Nb": {"O": {"number": 5.839, "median_distance_angstrom": 1.979}}, "O": {"Nb": {"number": 1.614, "median_distance_angstrom": 1.979}, "Ti": {"number": 0.827, "median_distance_angstrom": 1.92}}, "Ti": {"O": {"number": 5.348, "median_distance_angstrom": 1.92}}}, "spectrum": {"note": "Near and below the gap it includes the defect states that so fast a quench leaves.", "photon_energy_ev": [3.0, 3.5, 4.0, 4.5, 5.0, 5.5, 6.0, 6.5, 7.0], "epsilon_2": [0.0, 0.003, 0.045, 0.842, 3.348, 5.758, 6.681, 6.334, 5.823]}, "notes_on_the_results": {"remarks": ["HSE06's highest filled and lowest empty levels at Γ, which may be a defect's, lie 4.04, 4.08, 4.21, 3.62 eV apart in the cells. It puts the six levels on each side of the gap 1.10 eV further apart, on average, than r²SCAN does.", "Tauc's line is fitted to the cells' mean r²SCAN spectrum of independent electrons, raised by that much, where α is 30,000 to 200,000 cm⁻¹. α first reaches 10,000 cm⁻¹ at 4.20 eV and 100,000 cm⁻¹ at 4.65 eV.", "The cells' own indices are 2.281, 2.197, 2.212, 2.365, and those cells' mean density is 4.275 g/cm³."]}, "run_times": ["melt and quench on the learned potential PET-MAD-S 1.6 (with VASP's single points, to correct its pressure), 5 runs (96 to 103 atoms): 5,412 to 9,290 s each on 4 vCPUs (AMD EPYC, Intel Xeon).", "r²SCAN+rVV10 relaxation in VASP, 6 runs (96 to 103 atoms): 617 to 2,819 s each on 16 vCPUs (AMD EPYC, Intel Xeon).", "r²SCAN response to a field in VASP, 4 runs (96 to 103 atoms): 2,009 to 3,780 s each on 16 vCPUs (AMD EPYC, Intel Xeon).", "r²SCAN response to a field in VASP (again, by damped steps, as the Born charges had missed their sum rule), 3 runs (103 atoms): 5,253 to 7,002 s each on 16 vCPUs (AMD EPYC).", "r²SCAN+rVV10 force constants in VASP, 4 runs (96 to 103 atoms): 694 to 1,014 s each on 16 vCPUs (AMD EPYC, Intel Xeon).", "r²SCAN+rVV10 elastic constants in VASP, 6 runs (96 to 103 atoms): 1,291 to 3,212 s each on 16 vCPUs (AMD EPYC, Intel Xeon).", "HSE06 levels in VASP, 4 runs (96 to 103 atoms): 288 to 528 s each on 16 vCPUs (AMD EPYC, Intel Xeon).", "r²SCAN optical spectrum in VASP, 4 runs (96 to 103 atoms): 899 to 1,816 s each on 16 vCPUs (AMD EPYC, Intel Xeon).", "melt and quench on the learned potential PET-MAD-S 1.6 (103 atoms): 5,103 s on 4 vCPUs (Intel Xeon)."]}